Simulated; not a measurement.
{"formula": "MnGaSe3", "space_group": "Pnma", "property": "surface energy and work function", "of": {"face": "(1 0 2)", "termination": "Ga, with Se at 0.48 Å, Se at 1.50 Å, Se at 1.82 Å, Mn at 2.49 Å, Mn at 2.67 Å, Se at 3.19 Å and Ga at 3.73 Å beneath it as cut"}, "method": {"name": "r²SCAN on a slab", "program": "dft"}, "notes": ["The cut isn't flat, but goes round some atoms.", "The cut breaks 2.2 Ga–Se (2.41 Å) and 2.2 Mn–Se (2.68 Å) bonds per nm², for the two new faces together.", "The slab is bare and stoichiometric. A learned potential (PET-OMat) chose its cut and starting positions, from which r²SCAN relaxed it, with its middle held.", "The remaining notes are on the crystal's structure and ground state.", "Without a U, r²SCAN can turn an insulating sulfide or selenide with moments into a metal, as r²SCAN did GaV₄S₈ in our tests, though most such metals had no gap in HSE06 either.", "r²SCAN can give a metal moments that are too large, or that the real one lacks, and can choose the wrong order."], "caution": "Some of these results are doubtful; see the notes after them.", "structure": {"cell": {"a": 10.277, "b": 3.768, "c": 12.683}, "sites": [["Mn", "4c", 0.0983, 0.25, 0.1166], ["Ga", "4c", 0.2687, 0.25, 0.7976], ["Se", "4c", 0.0766, 0.25, 0.9063], ["Se", "4c", 0.0875, 0.25, 0.3247], ["Se", "4c", 0.2318, 0.25, 0.6102]], "relaxed_in": "r²SCAN", "starting_structure": "a calculated one from the Alexandria database", "slab": {"atoms": 40, "thickness_A": 10.8, "surface_cell": {"a": 3.77, "b": 24.15, "gamma": 90.0}}}, "values": {"surface_energy_J_per_m2": null, "work_function_eV": null}, "ground_state": {"method": "r²SCAN", "program": "dft", "energy_above_hull_meV_per_atom": 32, "magnetic_order": "ferromagnetic", "kind_of_order_is_decided_in_this_method": false}, "notes_on_the_results": {"notes": ["More than 3.5 Å below the face, neighbouring atoms move 0.6 Å against each other as the slab relaxes, so it may no longer be a piece of this crystal. So its figures are unreliable, and none is given as a value.", "The remaining notes are on the crystal's structure and ground state.", "Started from a learned potential's guess instead, DFT relaxes the crystal into another form, with space group Pnma and 25.40 Å³ per atom, which is 4 meV per atom lower."], "on_the_method": {"known_error": "None applies, since it gives no value."}}, "run_times": {"this_property": ["The learned potential PET-OMat, first guess at the structure, which DFT may not use (20 atoms): 9 s on 4 vCPUs (AMD EPYC).", "The learned potential PET-OMat, screening and relaxations of candidate slabs, 3 runs (at most 96 atoms): from 62 s (1 face) to 4.2 min (13 faces) on 16 vCPUs, summing to 7.2 min.", "r²SCAN relaxation in a fixed cell, 5 runs (spin-polarised, cell with vacuum): from 69 s (40 atoms, 30 k-points, 7 steps) to 3.0 min (40 atoms, 20 k-points, 8 steps) on 16 vCPUs, summing to 11 min.", "r²SCAN single point, 8 runs (spin-polarised): from 41 s (20 atoms, 525 k-points) to 2.6 min (40 atoms, 75 k-points, cell with vacuum) on 16 vCPUs, summing to 12 min.", "Together these used 8.2 vCPU-hours.", "These runs were for 5 cuts of its faces together."]}}